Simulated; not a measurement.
{"formula": "SrAl4O7", "space_group": "Pmn2_1", "property": "lattice thermal conductivity", "of": {"temperature_K": 300}, "method": {"name": "the phonons' Boltzmann equation with three-phonon, four-phonon and isotope scattering, and wave-like tunnelling between branches, on forces from r²SCAN", "program": "The DFT code, phono3py 4.13 and FourPhonon 1.3, with our own scripts for the force constants", "known_error": "In our test of r²SCAN near 300 K on 7 crystals with such strongly damped phonons, it was typically a factor of 1.4 from the measured value, and mostly too low."}, "notes": ["The crystal is taken as perfectly ordered, and any mixing of its elements on one kind of site, as in a solid solution, would usually lower the conductivity, and greatly if their masses differ widely.", "The conductivity is a mean over directions, for the perfect lattice as it is at 0 K, whether or not that survives to this temperature.", "The force constants were fitted to the forces in 70 randomly displaced supercells, with Born charges found by perturbation theory with r²SCAN.", "The strongest bonds set the cubic forces' share, which says little of a loosely held atom.", "The carriers' medians are weighted by the heat that each mode carries, and that of the free path needn't be the product of the other two. These medians follow whichever modes still carry the heat, so more scattering can raise them.", "The carriers' speed along a direction is only its part that way, and the figures that name no direction are of the mean.", "Branches are counted from the lowest at each wavevector.", "The phonons' mesh has 243 wavevectors, and a listed mode's share of the heat is that of all its equivalent wavevectors together. The modes nearest Γ also stand for the longer waves that the mesh misses, so their shares, and those of the lowest frequencies, depend on the mesh.", "Tunnelling between branches is in the conductivity, and is left out of the shares of the heat and of the medians.", "An element's sites are numbered in the order in which the structure lists them.", "Wavevectors q are in the reciprocal axes of the conventional cell.", "The remaining notes are on the crystal's structure and ground state.", "The gap in r²SCAN is typically 20 to 30% too narrow, by our tests."], "caution": "Some of these results are doubtful; see the notes after them.", "values": {"conductivity_W_per_m_K": 2.0, "conductivity_by_axis_W_per_m_K": {"a": 1.2, "b": 2.2, "c": 2.5}, "isotopically_pure_conductivity_W_per_m_K": 2.0, "conductivity_in_100_nm_grains_W_per_m_K": 1.9, "conductivity_by_axis_within_one_100_nm_grain_W_per_m_K": {"a": 1.2, "b": 2.1, "c": 2.5}, "frequency_below_which_heat_is_carried_in_100_nm_grains_cm-1": {"50%": 310, "90%": 575}, "percent_of_heat_by_the_lowest_three_branches_in_100_nm_grains": 9, "lattice_thermal_diffusivity_mm2_per_s": 0.94, "isochoric_heat_capacity_MJ_per_m3_K": 2.09, "heat_carriers": {"median_free_path_nm": 2.2, "median_speed_km_per_s": 2.1, "median_lifetime_ps": 1.1, "percent_of_heat_capacity_that_carries_half_the_heat": 13}, "heat_carriers_along_the_best_direction": {"median_speed_km_per_s": 1.9, "median_lifetime_ps": 1.2, "percent_of_heat_capacity_that_carries_half_the_heat": 7.4}, "heat_carriers_along_the_worst_direction": {"median_speed_km_per_s": 1.2, "median_lifetime_ps": 1.1, "percent_of_heat_capacity_that_carries_half_the_heat": 5.0}, "frequency_below_which_heat_is_carried_cm-1": {"50%": 309, "90%": 568}, "percent_of_heat_by_frequency_cm-1": {"0 to 100": 14, "100 to 200": 12, "200 to 300": 23, "300 to 400": 23, "400 to 500": 14, "500 to 600": 8, "600 to 700": 3, "over 700": 5}, "percent_of_heat_by_branch": {"1": 2, "2": 5, "3": 2, "4": 1, "5": 2, "6": 1, "7 to 72": 87}, "modes_that_carry_the_most_heat": [{"branch": 2, "at": "q = (1/3, 1/9, 0)", "equivalent_wavevectors": 4, "frequency_cm-1": 40, "speed_km_per_s": 3.4, "lifetime_ps": 6.0, "percent_of_heat": 1.7}, {"branch": 2, "at": "q = (1/3, 1/9, 1/9)", "equivalent_wavevectors": 8, "frequency_cm-1": 47, "speed_km_per_s": 2.8, "lifetime_ps": 2.2, "percent_of_heat": 0.7}, {"branch": 3, "at": "q = (0, 1/9, 0)", "equivalent_wavevectors": 2, "frequency_cm-1": 38, "speed_km_per_s": 4.8, "lifetime_ps": 2.5, "percent_of_heat": 0.7}, {"branch": 2, "at": "q = (0, 1/9, 0)", "equivalent_wavevectors": 2, "frequency_cm-1": 22, "speed_km_per_s": 2.9, "lifetime_ps": 5.8, "percent_of_heat": 0.6}, {"branch": 17, "at": "q = (1/3, 4/9, 1/3)", "equivalent_wavevectors": 8, "frequency_cm-1": 201, "speed_km_per_s": 3.5, "lifetime_ps": 1.5, "percent_of_heat": 0.5}, {"branch": 3, "at": "q = (0, 0, 1/9)", "equivalent_wavevectors": 2, "frequency_cm-1": 48, "speed_km_per_s": 4.7, "lifetime_ps": 1.4, "percent_of_heat": 0.4}, {"branch": 2, "at": "q = (1/3, 0, 0)", "equivalent_wavevectors": 2, "frequency_cm-1": 28, "speed_km_per_s": 3.1, "lifetime_ps": 2.5, "percent_of_heat": 0.4}, {"branch": 5, "at": "q = (1/3, 1/9, 1/9)", "equivalent_wavevectors": 8, "frequency_cm-1": 70, "speed_km_per_s": 3.0, "lifetime_ps": 1.0, "percent_of_heat": 0.4}], "heat_capacity_weighted_anharmonic_linewidth_percent_of_frequency": 4.6, "cubic_forces_at_classical_thermal_displacements_percent_of_harmonic": 14, "four_phonon_percent_of_heat_carrying_phonons_scattering": 12, "tunnelling_percent_of_conductivity": 26}, "structure": {"cell": {"a": 12.759, "b": 5.13, "c": 4.879}, "sites": [["Sr", "2a", 0, 0.1382, 0], ["Al", "4b", 0.1186, 0.6739, 0.4429], ["Al", "4b", 0.249, 0.1751, 0.4315], ["O", "2a", 0, 0.794, 0.327], ["O", "4b", 0.1312, 0.7431, 0.7907], ["O", "4b", 0.1349, 0.3459, 0.3608], ["O", "4b", 0.2235, 0.8589, 0.2882]], "relaxed_in": "r²SCAN", "starting_structure": "a calculated one from the Alexandria database"}, "ground_state": {"method": "r²SCAN", "program": "dft", "energy_above_hull_meV_per_atom": 81, "magnetic_order": "none"}, "notes_on_the_results": {"notes": ["The conductivity would be 12% higher without four-phonon scattering, and unchanged in the relaxation-time approximation.", "Our own correction for the longest sound waves, which phono3py's mesh samples poorly, gives 2% of the conductivity.", "The grains' walls are taken to scatter every phonon. The conductivity in grains includes 0.51 W/(m K) of tunnelling, which was calculated again with the walls' scattering added to the modes' widths. The values by axis within one grain include tunnelling.", "Tunnelling isn't calculated again for the mean values without four-phonon scattering and with one isotope of each element, but is held at 0.51 W/(m K).", "By the fitted force constants, the lowest optical mode at Γ is 51 cm⁻¹, with 90% of its kinetic energy on Sr; and the lowest mode of the waves that double the cell, at q = (1/2, 0, 0), is 35 cm⁻¹, moving the atoms mostly along b, with 43% of its kinetic energy on Sr, 30% on O and 27% on Al (14% on Al2 and 13% on Al1). Under 40 cm⁻¹ the fit can be off by tens of cm⁻¹, and can hide a weak instability. A mode can be low because its atoms are heavy, so these shares needn't show which atom is held most loosely.", "At 300 K its phonons are strongly damped. Heat then also shifts their frequencies, which is left out, and can change the value by a third or more.", "A separate calculation of its harmonic spectrum, by frozen waves, found no imaginary mode at its own wavevectors.", "The remaining notes are on the crystal's structure and ground state.", "Another structure of this formula, a measured one (COD 9007445) in space group C2/c, lies 68 meV per atom below the crystal."]}, "run_times": {"this_property": ["Drawing of randomly displaced supercells: 2 s on 4 vCPUs (AMD EPYC).", "r²SCAN single point, 72 runs: from 6 s (72 atoms, 4 k-points) to 23 s (120 atoms, 2×2×2 k-mesh) on 16 vCPUs (AMD EPYC), summing to 13 min.", "r²SCAN single point, 2 runs (72 atoms, 3 k-points): 15 to 16 s each on 4 vCPUs (AMD EPYC).", "r²SCAN DFPT permittivity and Born charges with their ground state (24 atoms, 32 k-points, further k-points of its own for the field's response): 29 s on 16 vCPUs (AMD EPYC).", "phono3py and FourPhonon, phonon Boltzmann transport with three-phonon scattering and randomly sampled four-phonon processes, after a fit of force constants to given forces (24 atoms, 243 three-phonon q-points): 9.6 min on 16 vCPUs (AMD EPYC).", "Together these used 6.3 vCPU-hours."]}}